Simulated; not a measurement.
{"formula": "Mg6CuIn", "space_group": "I4/mmm", "property": "orbital make-up of the electronic states", "method": {"name": "r²SCAN, with Löwdin's projections of the states", "program": "our DFT code", "known_error": "In our tests on 61 crystals, our DFT code and VASP agreed within 0.05 eV on a centre and 1 point on a share nine times in ten, but another choice of orbitals often changes a share by 10 to 60% of itself, and typically moves a centre by 0.1 eV, or by 0.3 for an early metal's d and 0.7 for a metal's p."}, "notes": ["Our DFT code projects the states on free atoms' orbitals, made orthogonal by Löwdin's method, and our own script averages over energy, so counts and shares are approximate.", "A shell's centre is the mean energy of the middle 80% of its filled states, over all its element's atoms, and its marks are the means around their 10% and 90% points. Its count includes its share of the bonds, so a formally empty shell has one too.", "Energies are from the Fermi level, and states are counted down to −12 eV, or −17 for In 5s and In 5p. A shell may have gaps between its marks, so its centre is a mean and needn't be a level. Weight in a distant band can pull a mark far out, and the centre too.", "Densities of states are of both spins, and are converged to about 5%, except beside narrow peaks and in dips. Those at the Fermi level are averaged over about 0.1 eV, so beside a steep edge they take in its tail.", "These states are calculated without spin–orbit coupling, which would split In 5p."], "caution": "Some of these results are doubtful; see the notes after them.", "structure": {"cell": {"a": 4.431, "c": 16.87}, "sites": [["Mg", "4e", 0, 0, 0.2494], ["Mg", "8g", 0, 0.5, 0.113], ["Cu", "2a", 0, 0, 0], ["In", "2b", 0, 0, 0.5]], "relaxed_in": "r²SCAN", "starting_structure": "a calculated one from the Alexandria database"}, "values": {"filled_shells": {"Cu 3d": {"electrons_per_atom": 9.8, "centre_eV": -3.02, "lower_mark_eV": -3.5, "upper_mark_eV": -2.4}, "In 5s": {"electrons_per_atom": 1.7, "centre_eV": -5.87, "lower_mark_eV": -8.2, "upper_mark_eV": -1.7}, "In 5p": {"electrons_per_atom": 3.6, "centre_eV": -2.82, "lower_mark_eV": -5.5, "upper_mark_eV": -0.6}}, "states_at_the_fermi_level_per_eV_per_atom": 0.36, "mean_states_per_eV_per_atom_in_ranges_from_the_fermi_level": {"−1.5 to 0 eV": 0.36, "−0.3 to 0 eV": 0.36, "0 to 0.3 eV": 0.37, "0 to 1.5 eV": 0.38}, "shares_at_the_fermi_level_percent": {"In 5p": 17, "Cu 3d": 3, "In 5s": 3, "the rest": 77}, "states_at_the_fermi_level_per_eV_per_atom_of_its_element": {"Cu 3d": 0.076, "In 5s": 0.074, "In 5p": 0.5}}, "ground_state": {"method": "r²SCAN", "program": "our DFT code", "energy_above_hull_meV_per_atom": 86, "magnetic_order": "none"}, "notes_on_the_results": {"notes": ["Within 1.5 eV of the Fermi level the density of states, per eV and atom and averaged over about 0.1 eV, is highest (0.41) at +0.90 eV. Within 1.5 eV of the Fermi level it is lowest (0.33) at −0.75 eV.", "The rest of the states lies in shells that aren't named, such as most elements' outer s, or in no orbital, as between the atoms. At the Fermi level it is so large that the named shells are a poor description. Most metals' empty p shells aren't projected on, so their neighbours' counts and shares take in part of that weight."]}, "run_times": {"this_property": ["Our DFT code, r²SCAN single point with density of states (8 atoms, 8×8×8 k-mesh, 15×15×15 k-mesh for the density of states): 16 s on 16 vCPUs (AMD EPYC)."]}}